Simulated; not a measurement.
{"formula": "Ti3Pt4Sb4", "space_group": "I-42m", "property": "dielectric response", "method": {"name": "r²SCAN perturbation theory, at 0 K", "program": "dft"}, "notes": ["In our tests on crystals that have gaps under 1.5 eV and no Pb or Bi, the electronic permittivity was up to 40% off.", "The indices and the reflectance, at normal incidence, hold well below the gap and above the vibrations, and the polarisability is by Clausius and Mossotti's relation. A single permittivity is a mean over directions, and the single index and the reflectance follow from the mean electronic permittivity. The principal indices are listed lowest first, and the birefringence is their spread.", "Tensors have x along a and y in the plane of a and b, and a Born tensor is that of the atom at its site's listed position, with a row for each direction of the field. An element's sites are numbered in the structure's order.", "The listed frequencies are harmonic, at Γ and transverse, with each degenerate set given once. Stability away from Γ wasn't calculated.", "The static permittivity is for a cell that keeps its shape, so it leaves out any part from a piezoelectric strain.", "The values leave out spin–orbit coupling."], "caution": "Some of these results are doubtful; see the notes after them.", "structure": {"cell": {"a": 6.207, "c": 12.18}, "sites": [["Ti", "2a", 0, 0, 0], ["Ti", "4d", 0, 0.5, 0.25], ["Pt", "8i", 0.2319, 0.2319, 0.1309], ["Sb", "4c", 0, 0.5, 0], ["Sb", "4e", 0, 0, 0.2684]], "relaxed_in": "r²SCAN", "starting_structure": "a calculated one from the Open Quantum Materials Database"}, "values": {"static_permittivity": 21.5, "electronic_permittivity": 17.8, "ionic_permittivity": 3.7, "refractive_index": 4.22, "principal_refractive_indices": [4.164, 4.255, 4.255], "birefringence": 0.091, "reflectance_below_the_gap": 0.381, "electronic_polarisability_Å3_per_formula_unit": 47.6, "static_permittivity_tensor": [[21.8, 0, 0], [0, 21.8, 0], [0, 0, 21.1]], "electronic_permittivity_tensor": [[18.1, 0, 0], [0, 18.1, 0], [0, 0, 17.3]], "born_charges_e": [{"site": "Ti1", "mean": 2.77, "tensor": [[2.89, 0, 0], [0, 2.89, 0], [0, 0, 2.51]]}, {"site": "Ti2", "mean": 2.36, "tensor": [[2.29, 0.29, 0], [-0.29, 2.29, 0], [0, 0, 2.48]]}, {"site": "Pt", "mean": -3.6, "tensor": [[-3.59, 0.19, 0.04], [0.19, -3.59, 0.04], [-0.45, -0.45, -3.63]]}, {"site": "Sb1", "mean": 1.49, "tensor": [[1.68, 0, 0], [0, 1.36, 0], [0, 0, 1.44]]}, {"site": "Sb2", "mean": 1.98, "tensor": [[1.93, 0.09, 0], [0.09, 1.93, 0], [0, 0, 2.08]]}], "infrared_active_frequencies_cm-1": [91, 93, 129, 129, 148, 156, 171, 177, 188, 239, 240, 264, 268, 274], "permittivity_that_each_adds": [0.01, 0.09, 0.05, 0.04, 0.07, 0.09, 0.15, 0.52, 0.98, 0.99, 0.61, 0.02, 0.0, 0.07], "other_optical_frequencies_cm-1": [102, 102, 114, 140, 181, 183, 254], "highest_polar_longitudinal_frequency_cm-1": 276}, "ground_state": {"method": "r²SCAN", "program": "dft", "energy_above_hull_meV_per_atom": 0, "magnetic_order": "none"}, "notes_on_the_results": {"notes": ["The k-mesh may be coarse for the vibrations. It wasn't refined further, since a small error in their forces would change the static permittivity by under 4%.", "The least direct gap is only 1.12 eV in r²SCAN, whose gaps are usually too narrow, so the electronic permittivity and the figures that grow with it may be too large. In our tests r²SCAN's ε∞ was 7% above measurement in GaAs, but 29% in Cu₂O, whose band edge has d states.", "Of the 3.70 that the ions add to the mean permittivity, 0.99 comes from the vibration at 239 cm⁻¹ (kinetic energy 84% Ti), 0.98 from that at 188 cm⁻¹ (59% Sb and 36% Pt) and 0.61 from that at 240 cm⁻¹ (86% Ti). The lowest vibration that adds 0.1 or more is at 171 cm⁻¹ (64% Sb, 18% Pt and 17% Ti), and adds 0.15. The polar vibrations' mean frequency, weighted by what each adds and taken over inverse squares, is 199 cm⁻¹. That leaves out those under 129 cm⁻¹, which together add only 0.10.", "The lowest optical vibration's kinetic energy is 66% Pt and 34% Sb, and the highest one's 83% Ti and 15% Sb.", "The remaining notes are on the crystal's structure and ground state.", "Without spin–orbit coupling, a narrow gap in r²SCAN of a compound of Sb, Te, Hg or Tl can be too wide as well as too narrow."], "on_the_method": {"known_error": "In our tests against measurements, in r²SCAN, electronic permittivities over 5, in transition metals' compounds, were typically 16% too high (12 crystals), and static ones from 20 to 40 were 16% off (20, mostly measured at room temperature)."}}, "run_times": {"this_property": ["r²SCAN DFPT Γ-point phonons, permittivity and Born charges with their ground state (11 atoms, 5×5×5 k-mesh, further k-points of its own for the field's response): 80 s on 16 vCPUs (Intel Xeon)."]}}